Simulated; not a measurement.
{"formula": "CrRuRh4", "space_group": "C2/m", "property": "magnetic ground state among collinear orders", "method": {"name": "r²SCAN", "program": "dft", "known_error": "On metals of V to Ni other than oxides and halides in our tests, it told rightly whether a magnet has a net moment or is an antiferromagnet in 82 of 96, made strong magnets' net moments 14% too large on average, and gave moments to 13 of 22 that have no magnetic order. Its competing phases and elements may have used any of our builds. Put on one zero, their energies agreed within 0.13 meV per atom in nine of ten, but about one magnetic run in fifty ended in another state."}, "notes": ["The moments are spins alone, and a site's is that within a sphere whose radius is about 0.4 of its atom's shortest bond.", "A label such as Rh1 counts that element's sites, in the structure's order.", "The polarisation is averaged over about 0.1 eV.", "Moments that are too large can reverse the polarisation's sign, as they do in iron.", "r²SCAN puts the magnetic metals Cr, Fe and Co too low in energy beside many of their compounds, so one that has been made can seem unstable, most of all where that element is among its competing phases.", "In our tests r²SCAN made most magnetic metals' net moments too large, a few by over half. A weak moment can be several times too large, and even a large one may not be real."], "caution": "Some of these results are doubtful; see the notes after them.", "values": {"magnetic_order": "ferromagnetic", "kind_of_order_is_decided_in_this_method": true, "net_moment_μB_per_formula_unit": 1.07, "magnetisation_T": 0.15, "site_moments_μB": {"Cr": 2.66, "Ru": -0.34, "Rh1": -0.45, "Rh2": -0.28}, "spin_polarisation_at_fermi_level_percent": 23, "list_of_orders": [{"order": "parallel spins", "energy_meV_per_magnetic_atom": 0}, {"order": "spins opposed in all of the Cr–Cr pairs at 4.63 Å and half at 4.66 Å", "energy_meV_per_magnetic_atom": 17.4}, {"order": "spins opposed in half of the Cr–Cr pairs at 4.63 Å and 1/4 at 4.66 Å", "energy_meV_per_magnetic_atom": 37}, {"order": "spins opposed in 3/4 of the Cr–Cr pairs at 4.63 Å and half at 4.66 Å", "energy_meV_per_magnetic_atom": 54}]}, "structure": {"cell": {"a": 4.624, "b": 8.094, "c": 4.627, "beta": 109.34}, "sites": [["Cr", "2a", 0, 0, 0], ["Ru", "2d", 0, 0.5, 0.5], ["Rh", "4g", 0, 0.3371, 0], ["Rh", "4h", 0, 0.1654, 0.5]], "relaxed_in": "r²SCAN", "starting_structure": "a calculated one from the Alexandria database"}, "ground_state": {"method": "r²SCAN", "program": "dft", "energy_above_hull_meV_per_atom": 58}, "notes_on_the_results": {"notes": ["By their coarse meshes of k-points, the list's energies can be several meV off.", "The opposed moments on Ru and Rh are too small to count in the order's name, and over 0.5 μB they would make it ferrimagnetic.", "This is the lowest state found from ten collinear starts. The list's distances and energies, per Cr, are from rougher runs with fewer k-points, on the structure relaxed from parallel spins. With the two compared states relaxed and with the full k-points, the best other state lies 11.0 meV per Cr higher. The list leaves out further states, from +66 up."]}}